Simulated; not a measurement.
{"formula": "Ca3Au3Zn2", "space_group": "Cmcm", "property": "orbital make-up of the electronic states", "method": {"name": "r²SCAN, with Löwdin's projections of the states", "program": "our DFT code", "known_error": "In our tests on 61 crystals, our DFT code and VASP agreed within 0.05 eV on a centre and 1 point on a share nine times in ten, but another choice of orbitals often changes a share by 10 to 60% of itself, and typically moves a centre by 0.1 eV, or by 0.3 for an early metal's d and 0.7 for a metal's p."}, "notes": ["Our DFT code projects the states on free atoms' orbitals, made orthogonal by Löwdin's method, and our own script averages over energy, so counts and shares are approximate.", "A shell's centre is the mean energy of the middle 80% of its filled states, over all its element's atoms, and its marks are the means around their 10% and 90% points. Its count includes its share of the bonds, so a formally empty shell has one too.", "In our tests against measurement (in arXiv:1505.05245 and arXiv:2007.11150), r²SCAN put the d states of Zn and Cd 1.6 to 3.2 eV too high.", "Energies are from the Fermi level, and states are counted down to −12 eV, or −17 for Zn 3d. A shell may have gaps between its marks, so its centre is a mean and needn't be a level. Weight in a distant band can pull a mark far out, and the centre too.", "Densities of states are of both spins, and are converged to about 5%, except beside narrow peaks and in dips. Those at the Fermi level are averaged over about 0.1 eV, so beside a steep edge they take in its tail.", "The empty d shell of Ca is projected on for the shares, and not for the counts.", "The d shell of Ca is wide enough to take in part of the neighbours' states, so its weight at the Fermi level can be too high.", "These states are calculated without spin–orbit coupling, which would split Au 5d."], "caution": "Some of these results are doubtful; see the notes after them.", "structure": {"cell": {"a": 4.417, "b": 10.871, "c": 14.955}, "sites": [["Ca", "4c", 0, 0.1306, 0.25], ["Ca", "8f", 0, 0.4167, 0.1061], ["Au", "4c", 0, 0.8369, 0.25], ["Au", "8f", 0, 0.1172, 0.0431], ["Zn", "8f", 0, 0.2841, 0.5967]], "relaxed_in": "r²SCAN", "starting_structure": "a calculated one from the Alexandria database"}, "values": {"filled_shells": {"Au 5d": {"electrons_per_atom": 9.8, "centre_eV": -4.83, "lower_mark_eV": -5.9, "upper_mark_eV": -4.0}, "Zn 3d": {"electrons_per_atom": 10.0, "centre_eV": -7.53, "lower_mark_eV": -7.7, "upper_mark_eV": -6.9}}, "states_at_the_fermi_level_per_eV_per_atom": 0.44, "mean_states_per_eV_per_atom_in_ranges_from_the_fermi_level": {"−1.5 to 0 eV": 0.35, "−0.3 to 0 eV": 0.49, "0 to 0.3 eV": 0.47, "0 to 1.5 eV": 0.55}, "shares_at_the_fermi_level_percent": {"Ca 3d": 33, "Au 5d": 4, "the rest": 63}, "states_at_the_fermi_level_per_eV_per_atom_of_its_element": {"Ca 3d": 0.39, "Au 5d": 0.043, "Zn 3d": 0.005}}, "ground_state": {"method": "r²SCAN", "program": "our DFT code", "energy_above_hull_meV_per_atom": 18, "magnetic_order": "none"}, "notes_on_the_results": {"notes": ["Within 1.5 eV of the Fermi level the density of states, per eV and atom and averaged over about 0.1 eV, is highest (0.64) at +0.60 eV. Within 1.5 eV of the Fermi level it is lowest (0.23) at −1.35 eV.", "The rest of the states lies in shells that aren't named, such as most elements' outer s, or in no orbital, as between the atoms. At the Fermi level it is so large that the named shells are a poor description. Most metals' empty p shells aren't projected on, so their neighbours' counts and shares take in part of that weight."]}, "run_times": {"this_property": ["Our DFT code, r²SCAN single point with density of states, 2 runs (16 atoms, 243 k-points, 1,280-point k-mesh for the density of states): 76 s to 1.8 min each on 16 vCPUs.", "Of these, the runs added for the analysis of the shells (methods run: r²SCAN) used 20 vCPU-minutes.", "Of these, the runs added for the analysis of the Fermi level (methods run: r²SCAN) used 28 vCPU-minutes.", "A calculation may also rest on runs that weren't added for it."]}}